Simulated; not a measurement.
{"formula": "Mg3Au4Ga4", "space_group": "Immm", "property": "Bader charges", "method": {"name": "r²SCAN, with Bader's analysis of the density", "program": "our DFT code", "known_error": "In our tests on over 100 crystals, our DFT code's and VASP's mean charges of an element differed by 0.01 e in the median, and by about 0.3 e at most, in perchlorates, where our DFT code's match a calculation with all the electrons."}, "notes": ["Sites are numbered by element in the order of the structure's list, and are given only where an element's atoms differ by 0.05 e or more.", "A Bader charge is not an oxidation state: in a salt it's usually smaller, and in an alloy it also counts how the atoms share the space.", "Our own script averages the atoms' charges, and gives any maximum of the density on a bond between two like atoms of a non-metal or metalloid to those atoms.", "Electrons between the atoms, as in an electride, count as an atom's unless the density has a maximum there.", "The values leave out spin–orbit coupling."], "values": {"mean_charges_e": {"Mg": 1.6, "Au": -1.58, "Ga": 0.38}, "charges_of_unlike_sites_e": {"Au1": -1.77, "Au2": -1.38}, "mean_basin_volumes_Å3": {"Mg": 6.6, "Au": 29.2, "Ga": 16.1}}, "structure": {"cell": {"a": 3.413, "b": 8.176, "c": 14.432}, "sites": [["Mg", "2a", 0, 0, 0], ["Mg", "4j", 0.5, 0, 0.3953], ["Au", "4h", 0, 0.2193, 0.5], ["Au", "4i", 0, 0, 0.2368], ["Ga", "8l", 0, 0.2888, 0.3283]], "relaxed_in": "r²SCAN", "starting_structure": "a calculated one from the Alexandria database"}, "ground_state": {"method": "r²SCAN", "program": "our DFT code", "energy_above_hull_meV_per_atom": 46, "magnetic_order": "none"}, "run_times": {"this_property": ["Our DFT code, r²SCAN single point with Bader charges (11 atoms, 480 k-points): 48 s on 4 vCPUs (AMD EPYC)."]}}